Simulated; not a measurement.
{"title": "Selective deposition: HfCl₄ [hafnium tetrachloride] on a layer of the inhibitor IMe [1,3-dimethylimidazol-2-ylidene] on bare Ru(0001)", "layer": {"each_molecule_binds_by": "IMe → C₅H₇N₂* + ½ H₂", "molecules_in_the_full_cell": 6, "molecules_per_nm2": 3.8, "note": "The layer is taken as given here, whether or not it would form and last at a process's temperature."}, "notation": "A star marks what is bound to the surface, and an inhibitor's group is written as its formula in square brackets.", "series": [{"series": "Selective deposition: HfCl₄ [hafnium tetrachloride] on a layer of IMe [1,3-dimethylimidazol-2-ylidene] on each surface", "what_changes": "the surface"}, {"series": "Selective deposition: each precursor on a layer of IMe [1,3-dimethylimidazol-2-ylidene] on bare Ru(0001)", "what_changes": "the precursor"}, {"series": "Selective deposition: HfCl₄ [hafnium tetrachloride] on a layer of each inhibitor on bare Ru(0001)", "what_changes": "the inhibitor"}], "method": {"slab": "The slab was cut from the bulk crystal, with 4 atomic layers. The lowest 2 are held at the bulk's places. Its pattern was then repeated in a wider cell. Learned potentials proposed the layer's packing. For this record DFT relaxed all but the 50 held atoms of the slab's 184 (Ru₁₀₀C₃₀H₄₂N₁₂), in a periodic cell of 13.49 by 13.49 Å at 120° (1.57 nm²) that is 30 Å high. Those atoms and that height are the full layer's.", "dft": "Plane-wave PAW DFT, with a cutoff of 510 eV (around which the plane waves fade out), a 2×2 mesh of k-points shifted from Γ by 0.5 and 0.5 of a step, Gaussian smearing of 0.2 eV and a dipole correction. Each gas is one molecule in a box, at the same cutoff. Structures were converged on r²SCAN+rVV10's own forces, to 0.05 eV/Å, or at worst 0.1, unless a doubt says otherwise, by our optimiser, in which a learned potential only chooses the next point. Each energy is then a single point with a search for lower electronic states, magnetic ones included. The values in optB88-vdW and rev-vdW-DF2 are such single points on r²SCAN+rVV10's structures, and not those methods' own minima or saddles.", "search": "The structures were proposed by the potential PET-MAD (PET-MAD-S 1.6, learned from r²SCAN without spin), with D3(BJ) added. For binding, the whole precursor was dropped on the layer from up to 30 starts, and the lowest were briefly annealed with the layer. A reaction's own start counts as bound too, unless the potential's way in to it has a hump that would hinder it. A lower start behind such a hump is noted, or listed as a reaction if it binds by over 1.8 eV. Each search's energies count from the lowest, in DFT, of a few forms of the layer alone, among them any lower one that it had itself made. These reactions were searched, unless a note says otherwise: the sort that is fastest on the clean face and up to two others, at the roomiest places that the layer leaves, and the likeliest of a few sorts of attack on the inhibitor. For each, the precursor was lowered into the layer from up to 30 starts, held with its bonds half made, and annealed. The lowest structures were climbed to saddles, or scanned along those bonds. Where the top was low, the precursor was also drawn back out by stages, to look for a higher point on its way in. DFT then converged the best path's top and its products, but didn't follow the path between them. A saddle has a negative curvature in DFT along the reacting bonds, and may have soft unstable motions besides. Where none was reached, the top is a structure that springs held, without the springs' energy, which can lie above or below the true saddle. Where the way in has a top too, the values are for the one whose free energy at 500 K is estimated to be higher, and each rate takes whichever is higher by its own method and temperature. A second learned potential also annealed some of the best structures, and its structure is used where DFT found that clearly lower. A lower pose or path, or another reaction altogether, may exist.", "states": "All of these are r²SCAN+rVV10's, unless a key names another method. An atom's number is its place in the cell, and a bonded neighbour is any atom within about 1.3 times the sum of the covalent radii, which at a saddle can be a mere contact. Energies count from the surface before the step, with any arriving gas far away. The dipole is the whole cell's, and is positive where its positive end is on top. The room above a site is the mean distance to the inhibitors' nearest heavy atom from points 1.5, 3 and 4.5 Å above it, each counted up to 6 Å. Positions are those of the precursor and the atoms that hold it, with the vacuum along +z.", "rates": "Rates are by transition-state theory, from each named method's energies on r²SCAN+rVV10's structures, with a value for each temperature. The spread is the range of the methods' logarithms. rev-vdW-DF2 and optB88-vdW are close kin, so their agreement shows little. Gases are ideal, with their translation, rigid rotation, symmetry number and spin. Vibrations from the clean face are r²SCAN+rVV10's harmonic ones for the same sort of state without the inhibitor, so they leave out any entropy that crowding takes. Estimated vibrations come from a rule of ours, which turns a gas's rigid motions into soft vibrations and is fitted to calculated ones, so their prefactors are only typical ones. On 919 calculated states, most of them outside that fit, it misses the free energy's thermal part by 12% on average (about 13-fold in a rate at 280 °C), and by far more with bulky ligands, so it's shifted to match a like calculated state where there is one. Every site is taken to cover 0.2 nm², to match the calculated one, to ignore its neighbours and to trap each molecule that strikes it while it's empty. Desorption follows from that by detailed balance. “At once” marks a constant over kT/h, about 10¹³ s⁻¹, where this theory fails and no spread is given. A reaction's rate is how fast an unreacted site is converted for good, if that were its only reaction. A product can fall back until its by-product leaves, or until a further step uses it up, which is assumed to take a second. Only the time that a site spends unreacted is counted, so a rate can exceed that step's. The rate includes the wait for a molecule, so it can't exceed the collisions, and methods that all reach that limit may still differ on the barrier. Tunnelling, other conformers and a weakly bound molecule's free gliding are left out, so the spread isn't the whole error. These are single steps on an ideal face, and not rates of growth."}, "known_errors": ["This method's transition states missed our check against measurements: r²SCAN+rVV10 put 18 of 19, mostly of small molecules on silicon and metals, lower against the gas than experiments do, and was off by 0.38 eV on average (76% of their mean size, or 3.7 decades in a rate at 250 °C), and rev-vdW-DF2 by 0.30 eV (59%). A second check judged r²SCAN+rVV10's mean errors by pass marks that we fixed beforehand. Its measurements are mostly of small molecules, and its desorptions mostly of weakly bound ones, near 200 K. The 55 free-energy barriers to desorption from metals were 22% off, mostly too high, which passes, but is no better than guessing one value for all (rev-vdW-DF2 was 30% off, mostly too low, and misses). Without Au and Ag r²SCAN+rVV10's error is 32%, which would miss. The 31 on bare oxides and graphite were 18% off, which passes (rev-vdW-DF2 was 29% off, and misses). The 20 prefactors of desorption were 1.5 decades off, mostly too high, which only just passes, but is no better than guessing one value for all. The 16 free-energy barriers to a first reaction on metals were 26% off, mostly too low, which misses (rev-vdW-DF2 was 26% off, mostly too low, and misses). The 14 free-energy barriers to a layer's decomposition on metals were 51% off, mostly too high, which misses, and is no better than guessing one value for all (rev-vdW-DF2 was 50% off, and misses). The worst was four times too high, in a perfect layer that left its fragments no free site, and 3 more layers gave no value. The 10 chances that a precursor reacts at a collision were 4.2 decades off, too high in 8, which misses, and is no better than guessing one value for all (rev-vdW-DF2 was 4.0 decades off, too high in 8, and misses). About half of those references are our estimates from the dose that saturates a face, whereas the calculation is for its best site. The 12 chances that H₂ or CH₄ reacts at a collision with a metal were 1.6 decades off, too high in 12, which passes (rev-vdW-DF2 was 1.0 decades off, too high in 10, and passes). The 43 full layers' densities were 27% off, which misses. On metals the outcome was right for 42 of 43 molecules that react on heating, and 18 of 27 that leave whole, which misses. Another 5 of its slowest cases hadn't ended. No rate was checked for a precursor of Mo, Ru or Hf, on a native oxide, or for any precursor on a layer.", "The layer is one packing in a small periodic cell, on an ideal slab, and a missing molecule repeats in every cell. A real layer has a range of gaps, and boundaries and dirt, and can spread aside to make room. A co-reactant can also change it, as by hydrolysing a silane's remaining ligands. So these numbers don't say whether a real film grows. No barrier in a layer has been checked against a measurement.", "Forty cases on layers were searched again, from another seed and with twice the effort. In r²SCAN+rVV10, 76 bound states moved by 0.06 eV on average (5% of the binding), and three were lower by 0.2 to 0.9 eV. 126 reactions' tops moved by 0.15 eV (13% of their mean distance from the gas's level): 12 were lower by 0.2 to 1.3 eV, and 14 higher by 0.2 to 1.0. So the fastest rate at 250 °C moved over a hundredfold on 17 of 75 faces. Both searches share their potentials and their rules for sites, and can miss the same path.", "Outside the rates, energies are electronic ones, extrapolated to no smearing, with no zero-point, thermal or entropy terms and no spin–orbit coupling. They hold for this slab and coverage, and the slab's size wasn't varied for this case.", "These are calculated steps on ideal slabs, and no forecast of whether or where a film grows, even where the methods agree. A rule that we built on such steps called 22 of 50 published cases of selective deposition rightly (44%), where always saying “no selectivity” gets 25."], "on_the_full_layer": {"the_layer_alone": {"room_above_the_roomiest_site_Å": 2.3, "work_function_eV": 1.95, "dipole_e_Å": 2.77}, "binding": {"value": {"quantity": "adsorption energy of the whole precursor, which is negative where it binds", "eV": {"r²SCAN+rVV10": -0.51, "optB88-vdW": -0.63, "rev-vdW-DF2": -0.46}, "agreement": "The slab's 3 methods with dispersion agree on the sign, and span 0.17 eV, or 33% of r²SCAN+rVV10's value."}, "held_by": "no bond or hydrogen bond, going by distances", "shortest_distances_Å": {"its Cl to an inhibitor's H": 2.7}, "height_of_its_Hf_above_the_undisturbed_layer's_highest_heavy_atom_Å": 3.2, "bader_charge_of_the_bound_molecule_e": -0.24}, "reactions": [{"sort": "scission of its Hf–Cl bond", "equation": "HfCl₄ → HfCl₃* + Cl*", "outcome": "DFT converged a saddle. On the way in between the inhibitors, the potential found no hump that lay above both its own top of the reaction and a level 1.1 eV under the gas.", "doubts": ["Some of these results are doubtful; see the notes after them."], "values": [{"quantity": "energy of the saddle, from the layer and the gas apart", "eV": {"r²SCAN+rVV10": 1.24, "optB88-vdW": 1.41, "rev-vdW-DF2": 1.52}, "agreement": "The slab's 3 methods with dispersion agree on the sign, and span 0.28 eV, or 23% of r²SCAN+rVV10's value."}, {"quantity": "barrier, from the bound precursor to the saddle", "eV": {"r²SCAN+rVV10": 1.75, "optB88-vdW": 2.04, "rev-vdW-DF2": 1.99}, "agreement": "The slab's 3 methods with dispersion span 0.29 eV, or 17% of r²SCAN+rVV10's value."}, {"quantity": "that top less the same reaction's on the clean face, each from its own reactants apart, in its own cell and at its own best site, which needn't be the same one", "eV": {"r²SCAN+rVV10": 4.06, "optB88-vdW": 3.65, "rev-vdW-DF2": 3.85}, "agreement": "The slab's 3 methods with dispersion agree on the sign, and span 0.41 eV, or 10% of r²SCAN+rVV10's value."}, {"quantity": "reaction energy with all the products on the surface, from the layer and the gas apart", "eV": {"r²SCAN+rVV10": 0.59, "optB88-vdW": 0.81, "rev-vdW-DF2": 0.9}, "agreement": "The slab's 3 methods with dispersion agree on the sign, and span 0.31 eV, or 53% of r²SCAN+rVV10's value."}], "states": [{"state": "the reaction's top", "energy_eV": 1.24, "lengths_Å": {"Hf185–Cl187": 3.48, "Hf185–Ru87": 5.71, "Cl187–Ru87": 2.38}, "height_of_its_Hf_above_the_undisturbed_layer's_highest_heavy_atom_Å": 1.2, "bonded_neighbours_Å": {"Ru87": "Cl187 2.38, 9 Ru at 2.59 to 2.74", "Hf185": "C174 2.19, C173 2.30, Cl188 2.34, Cl189 2.38, Cl186 2.41", "Cl187": "Ru87 2.38"}, "bader_charges_e": {"Ru87": 0.14, "Hf185": 2.25, "Cl187": -0.6}, "work_function_eV": 3.71, "dipole_e_Å": 1.23}, {"state": "the products on the surface", "energy_eV": 0.59, "lengths_Å": {"Hf185–Cl187": 4.97, "Hf185–Ru87": 6.05, "Cl187–Ru87": 2.49}, "height_of_its_Hf_above_the_undisturbed_layer's_highest_heavy_atom_Å": 1.5, "bonded_neighbours_Å": {"Ru87": "Cl187 2.49, 9 Ru at 2.57 to 2.75", "Hf185": "C174 2.19, C173 2.25, Cl188 2.35, Cl189 2.36, Cl186 2.41", "Cl187": "Ru86 2.37, Ru82 2.49, Ru87 2.49"}, "bader_charges_e": {"Ru87": 0.1, "Hf185": 2.23, "Cl187": -0.52}, "work_function_eV": 3.77, "dipole_e_Å": 1.17}], "positions_Å": {"the reaction's top": "Ru87 6.75 5.45 12.34; C173 4.32 7.24 16.37; C174 3.76 5.90 16.72; Hf185 5.60 6.10 17.90; Cl186 5.34 3.83 18.64; Cl187 6.73 5.28 14.71; Cl188 4.88 7.43 19.68; Cl189 7.98 6.22 17.81"}, "notes_on_the_results": {"doubts": ["Its saddle wasn't followed down to the reactants and the products."]}}], "not_searched": ["No attack on the inhibitor was searched, since none of the usual sorts suits it and this precursor."], "rates": {"celsius": [150, 250, 350], "gas_pressure_Pa": 10, "log10_collisions_with_a_site_per_second": [4.2, 4.1, 4.1], "the_whole_molecule": {"vibrations": "estimated", "entropy_of_adsorption_J_per_mol_K_at_250_C_and_1_bar": -164, "desorption": {"log10_prefactor_per_second_at_250_C": 16.5, "arrhenius_activation_energy_eV_at_250_C": {"r²SCAN+rVV10": 0.4, "optB88-vdW": 0.52}, "log10_rate_constant_per_second": {"r²SCAN+rVV10": [11.7, 12.6, "at once"], "rev-vdW-DF2": [12.3, "at once", "at once"], "optB88-vdW": [10.3, 11.5, 12.3], "spread": [2.0, null, null]}}, "log10_share_of_sites_taken_if_it_did_not_react": {"r²SCAN+rVV10": [-7.5, -8.5, -9.2], "rev-vdW-DF2": [-8.1, -9.0, -9.6], "optB88-vdW": [-6.1, -7.4, -8.2], "spread": [2.0, 1.6, 1.4]}}, "reactions": [{"equation": "HfCl₄ → HfCl₃* + Cl*", "note": "By r²SCAN+rVV10 at 150 °C its product mostly falls back, so its rate rests on the assumed further step, and would be higher if that is quicker.", "vibrations": "from the clean face and estimated", "over_its_transition_state_from_the_bound_molecule": {"log10_prefactor_per_second_at_250_C": 12.0, "arrhenius_activation_energy_eV_at_250_C": {"r²SCAN+rVV10": 1.75, "rev-vdW-DF2": 1.98, "optB88-vdW": 2.04}, "log10_rate_constant_per_second": {"r²SCAN+rVV10": [-8.8, -4.8, -2.1], "rev-vdW-DF2": [-11.6, -7.1, -4.0], "optB88-vdW": [-12.2, -7.6, -4.5], "spread": [3.4, 2.8, 2.4]}}, "log10_reverse_rate_constant_per_second": {"r²SCAN+rVV10": [4.8, 6.3, 7.3], "rev-vdW-DF2": [5.1, 6.5, 7.5], "optB88-vdW": [5.3, 6.7, 7.6], "spread": [0.5, 0.4, 0.3]}, "log10_rate_of_first_reaching_its_product_per_site_per_second": {"r²SCAN+rVV10": [-16.3, -13.3, -11.3], "rev-vdW-DF2": [-19.7, -16.1, -13.6], "optB88-vdW": [-18.4, -15.0, -12.7], "spread": [3.4, 2.8, 2.3]}, "log10_rate_per_site_per_second": {"r²SCAN+rVV10": [-21.2, -19.6, -18.6], "rev-vdW-DF2": [-24.9, -22.6, -21.1], "optB88-vdW": [-23.7, -21.7, -20.3], "spread": [3.7, 3.0, 2.5]}}]}}, "on_the_layer_with_one_molecule_missing": {"the_layer_alone": {"room_above_the_roomiest_site_Å": 2.7, "work_function_eV": 2.21, "dipole_e_Å": 2.56}, "binding": {"value": {"quantity": "adsorption energy of the whole precursor, which is negative where it binds", "eV": {"r²SCAN+rVV10": -1.59, "optB88-vdW": -0.96, "rev-vdW-DF2": -1.0}, "agreement": "The slab's 3 methods with dispersion agree on the sign, and span 0.63 eV, or 40% of r²SCAN+rVV10's value."}, "held_by": "bonding of its Hf to the face's Ru, bonding of its Hf to an inhibitor's C and bonding of its Cl to the face's Ru", "shortest_distances_Å": {"its Cl to the face's Ru": 2.44, "its Hf to an inhibitor's C": 2.31, "its Hf to the face's Ru": 2.55}, "height_of_its_Hf_above_the_undisturbed_layer's_highest_heavy_atom_Å": -2.1, "bader_charge_of_the_bound_molecule_e": -0.46}, "reactions": [{"sort": "scission of its Hf–Cl bond", "equation": "HfCl₄ → HfCl₃* + Cl*", "outcome": "Its products didn't keep their bonds as DFT relaxed them."}], "not_searched": ["No attack on the inhibitor was searched, since none of the usual sorts suits it and this precursor."], "rates": {"celsius": [150, 250, 350], "gas_pressure_Pa": 10, "log10_collisions_with_a_site_per_second": [4.2, 4.1, 4.1], "the_whole_molecule": {"vibrations": "estimated", "entropy_of_adsorption_J_per_mol_K_at_250_C_and_1_bar": -186, "desorption": {"log10_prefactor_per_second_at_250_C": 17.6, "arrhenius_activation_energy_eV_at_250_C": {"r²SCAN+rVV10": 1.52, "rev-vdW-DF2": 0.93, "optB88-vdW": 0.9}, "log10_rate_constant_per_second": {"r²SCAN+rVV10": [-0.6, 2.9, 5.3], "rev-vdW-DF2": [6.5, 8.6, 10.0], "optB88-vdW": [6.9, 8.9, 10.3], "spread": [7.5, 6.0, 5.0]}}, "log10_share_of_sites_taken_if_it_did_not_react": {"r²SCAN+rVV10": [0.0, 0.0, -1.2], "rev-vdW-DF2": [-2.3, -4.5, -6.0], "optB88-vdW": [-2.7, -4.8, -6.2], "spread": [2.7, 4.8, 5.0]}}}, "notes_on_the_results": {"doubts": ["No reaction with lasting products was found, which doesn't show that there is none."]}}, "run_times": ["annealing of the layer with the learned potential PET-MAD and D3(BJ), 2 runs (170 to 184 atoms): 493 to 916 s each on 16 vCPUs (AMD EPYC).", "search for the precursor's poses on the layer with the learned potential PET-MAD and D3(BJ), 2 runs (175 to 189 atoms): 771 to 921 s each on 16 vCPUs (AMD EPYC).", "search for the precursor's reaction in the layer with the learned potential PET-MAD and D3(BJ), 2 runs (175 to 189 atoms): 3,227 to 3,921 s each on 16 vCPUs (AMD EPYC).", "r²SCAN+rVV10 relaxation of a molecule in the DFT code, with the learned potential PET-MAD choosing the steps (5 atoms): 25 s on 8 vCPUs (AMD EPYC).", "r²SCAN+rVV10 single point of a molecule in the DFT code, with a search for lower electronic states (5 atoms): 30 s on 8 vCPUs (AMD EPYC).", "r²SCAN+rVV10 relaxation, with the learned potential PET-MAD choosing the steps, 10 runs (170 to 189 atoms): 81 to 1,330 s each on 16 vCPUs (AMD EPYC, Intel Xeon).", "anneals by molecular dynamics, and relaxations with a learned potential, and not DFT, 4 runs (175 to 189 atoms): 144 to 214 s each on one shared H100.", "r²SCAN+rVV10 single point, with a search for lower electronic states, 8 runs (170 to 189 atoms): 1,392 to 9,042 s each on 16 vCPUs (AMD EPYC, Intel Xeon).", "r²SCAN+rVV10 search for a saddle in the DFT code, with the learned potential PET-MAD choosing the steps, 2 runs (189 atoms): 2,021 to 2,381 s each on 16 vCPUs (AMD EPYC).", "rev-vdW-DF2 single point, with a search for lower electronic states, 8 runs (170 to 189 atoms): 868 to 2,975 s each on 16 vCPUs (AMD EPYC, Intel Xeon).", "optB88-vdW single point, with a search for lower electronic states, 8 runs (170 to 189 atoms): 519 to 4,250 s each on 16 vCPUs (AMD EPYC, Intel Xeon).", "rev-vdW-DF2 single point of a molecule in the DFT code, with a search for lower electronic states (5 atoms): 24 s on 8 vCPUs (AMD EPYC).", "optB88-vdW single point of a molecule in the DFT code, with a search for lower electronic states (5 atoms): 24 s on 8 vCPUs (AMD EPYC).", "r²SCAN+rVV10 held relaxation, with the learned potential PET-MAD choosing the steps (175 atoms): 295 s on 16 vCPUs (Intel Xeon)."]}